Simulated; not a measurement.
{"formula": "InAlN2", "space_group": "Pna2_1", "property": "point defect", "of": {"defect": "In vacancy"}, "method": {"name": "r²SCAN supercell at one k-point, searched from several starting structures in PBEsol, corrected for its size, and set against HSE06's band edges", "program": "VASP 6.6.1, with our DFT code for the band edges and the permittivity, and pydefect 0.10.1 for the correction", "known_error": "This sort of defect wasn't checked systematically, but donors' levels deeper than 0.1 eV were 0.4 eV from measured ones on average, and anion vacancies' 0.6 eV, and localised holes were up to 0.8 eV too deep; formation energies were 0.5 eV off for Schottky and Frenkel pairs, nearly all in halides, and a like calculation of neutral oxygen vacancies was 0.8 eV off."}, "notes": ["Charges from +3 to −3 were calculated, in a supercell of 64 atoms whose images lie 10.3 Å apart. There, at one mean-value k-point, away from Γ, VASP relaxed 49 defect structures with PBEsol, and then, with r²SCAN, the best at each charge that the defect held. A relaxation stops, often at its first step in the second functional, once it is predicted to gain under 4 meV more in the first or 8 meV in the second, and that gain is counted. One that runs out of steps may have up to 50 meV left. The size correction (after Kumagai and Oba) uses a static permittivity of 9.7 to 11.2 by axis.", "At a charge of −1 or above, the vacancy's holes can bond the anions around it in many ways. So further starting structures brought those anions together, or moved one towards the empty site. The most promising new structures, if any, were also relaxed in r²SCAN, and count where it finds them clearly lower. A still lower one isn't ruled out.", "The remaining notes are on the crystal's structure and ground state.", "The gap in r²SCAN is typically 20 to 30% too narrow, by our tests."], "caution": "Some of these results are doubtful; see the notes after them.", "structure": {"cell": {"a": 5.714, "b": 6.646, "c": 5.359}, "sites": [["In", "4a", 0.0908, 0.1235, 0], ["Al", "4a", 0.0761, 0.6256, 0.0028], ["N", "4a", 0.0596, 0.6032, 0.3545], ["N", "4a", 0.1042, 0.147, 0.4061]], "relaxed_in": "r²SCAN", "starting_structure": "a calculated one from the Materials Project"}, "values": {"host_band_gap_eV": 2.78, "stable_charges": null, "transition_levels": [{"charges": "+3/+1", "above_valence_band_eV": null, "below_conduction_band_eV": null}, {"charges": "+1/0", "above_valence_band_eV": null, "below_conduction_band_eV": null}, {"charges": "0/-1", "above_valence_band_eV": 1.69, "below_conduction_band_eV": 1.09}, {"charges": "-1/-2", "above_valence_band_eV": null, "below_conduction_band_eV": null}, {"charges": "-2/-3", "above_valence_band_eV": 2.47, "below_conduction_band_eV": 0.31, "kind": "hole localised at the defect"}], "formation_energy_with_fermi_level_at_valence_band_top_eV": {"+3": 3.69, "+2": 4.8, "+1": null, "0": 6.09, "-1": 7.79, "-2": 9.82, "-3": 12.29}, "formation_energy_with_fermi_level_in_mid_gap_eV": 6.09, "growth_for_these_energies": {"chemical_potentials_from_elements_at_0_K_eV": {"In": 0.0}, "in_equilibrium_with": ["the phases into which the crystal would decompose, in its place", "elemental In", "solid InN from the Materials Project"]}, "unpaired_electrons": {"+3": 0, "+1": 0, "0": 3, "-1": 2, "-2": 1, "-3": 0}, "capture_of_a_carrier": {"charge_before": 3, "captures": "electron", "zero_phonon_line_eV": 1.67, "relaxation_energy_eV": 0.62, "mean_phonon_energy_meV": 57, "huang_rhys_factor": null, "classical_barrier_to_nonradiative_capture_eV": 0.44, "emission_peak_if_radiative_eV": 1.05, "emission_width_at_300_K_eV": 0.49}}, "ground_state": {"method": "r²SCAN", "program": "our DFT code", "energy_above_hull_meV_per_atom": 14, "magnetic_order": "none"}, "notes_on_the_results": {"notes": ["Aligned by the mean electrostatic potential, HSE06's valence-band top lies 0.59 eV below r²SCAN's, and its conduction-band bottom 0.12 eV above r²SCAN's, whose gap is 2.07 eV with the supercell's settings. Unless it is said below, a deep level stays put while those edges move, so its depth changes by that edge's shift.", "The level (−1/−2) isn't settled, since if the localised hole comes out too deep, it comes out too near the valence band. The crossing (−1/−3) doesn't depend on that, and lies 2.25 eV above the valence-band top. At the level (−2/−3) the hole is localised on a single N (one with 2 Al and 1 In neighbours). Its energy is taken from the orbital that it empties, in the distorted cell with that orbital filled, since r²SCAN would spread it out, and moves with the valence-band top from r²SCAN to HSE06.", "At a charge of −3, its 4 nearest N (at first 2.15 to 2.18 Å away) move about 0.2 Å outwards. At a charge of −1, with two unpaired electrons and 79% of the atoms' spin on three N, its 4 nearest N (at first 2.15 to 2.18 Å away) move about 0.2 Å outwards. At a charge of 0, with three unpaired electrons and 80% of the atoms' spin on four N, its 4 nearest N (at first 2.15 to 2.18 Å away) move about 0.2 Å outwards. At a charge of +3, one N atom nearby moves 2.1 Å, into the empty site, and then has 1 N at 1.15 Å. At a charge of −2 the defect has the localised hole. 73% of its orbital is on one N. The N's 2 bonds to Al, of 1.81 Å, lengthen by 0.08 Å, and its bond to In, of 2.06 Å, lengthens by 0.07 Å.", "At a charge of +1 it or the atoms near it can rearrange, but the best such structure that was found misses being stable by 0.73 eV where it comes nearest: one N atom nearby moves 1.4 Å, and then has 1 N at 1.28 Å, while one other N atom moves 0.9 Å.", "By these energies the crystal can't form from N₂ at 1000 K and 1 bar (−1.03 eV for N), so, of the growths that its competing phases allow, the one that needs the least of that gas is taken, whether or not it is the best. These energies put the crystal 14 meV per atom above its competing phases of other formulas, which is within the functional's error, so it is taken as level with them, which narrows the chemical potentials' range or fixes them.", "At a charge of +3 the defect can capture an electron from the conduction-band bottom, which frees 1.67 eV. The atoms then move, by 3.8 amu^½ Å in mass-weighted distance, and give 0.62 eV to phonons, so the emission peaks at 1.05 eV. Of that relaxation, 0.16 eV is the correction for the cell's size, mostly for the ions' polarisation beyond it. The motion and its forces are only those within the cell. By the forces that set off that motion, the phonons' mean energy is 57 meV, and so the Huang–Rhys factor is 11. That makes the band 0.44 eV wide at half its height in the cold, and 0.49 eV at 300 K. The two states' parabolas cross 0.44 eV up, which is the classical barrier to capture without light. Any error in HSE06's gap passes into these energies. This capture is at the level (+3/+2), 1.10 eV above the valence-band top and 1.67 eV below the conduction-band bottom. That isn't among the levels above, since the state at a charge of +2 misses being stable by 0.30 eV where it comes nearest. In that state, with one unpaired electron and 52% of the atoms' spin on one N, one N atom nearby moves 2.0 Å, into the empty site, and then has 1 N at 1.20 Å. Stiff modes rule the phonons' mean energy, and far softer ones the atoms' motion, so that Huang–Rhys factor can't be trusted. In our tests in GaN, this method's emission peaks were 0.15 to 0.9 eV too low.", "The closed shell at a charge of +1 came out unstable beside a stable open one, from whose structure it wasn't started. So a lower form or spin of it may have been missed, and its energy and levels aren't settled. With the Fermi level at the valence-band top, Al on In's site and a distant vacancy of Al together cost 1.0 eV less, so there this vacancy may turn into such a pair.", "These numbers aren't settled, and are only for information. The charges that came out stable are +3, 0, −1, −2 and −3. With the Fermi level at the valence-band top, the formation energy came out at 6.03 eV at a charge of +1. Counted from the valence-band top, the runs put the level (+3/0) at 0.80 eV and the level (−1/−2) at 2.03 eV.", "The size correction reaches 2.8 eV, so the energy at a charge of −3 is less sure. The charge −2 is stable by only 0.22 eV, which is within this method's error, so it may not be stable at all. Each charge's spin was chosen at a k-point that splits degenerate levels, and in PBEsol unless another came close there, so a higher one may be the true one. Only the nearest neighbours are listed, so longer bonds may be left out. HSE06 often makes so wide a gap too narrow, by a few tenths of an eV or, in the widest, by over 2 eV, so levels may lie further from one edge or both than is given, and one just inside the true gap may be missed. The edges' error also passes into the formation energies of charged states, and of those with a shallow or localised carrier."]}, "run_times": {"this_property": ["Our DFT code, r²SCAN single point (16 atoms, 48 k-points): 12 s on 4 vCPUs (Intel Xeon 6975P-C).", "Our DFT code, HSE06 single point with band energies (16 atoms, 54 k-points, bands at 2 k-points): 54 s on 16 vCPUs (AMD EPYC).", "Our DFT code, r²SCAN single point with band energies (16 atoms, 108 k-points, bands at 4 k-points): 10 s on 4 vCPUs (AMD EPYC 9R45).", "Our DFT code, r²SCAN DFPT Γ-point phonons, permittivity and Born charges with their ground state (16 atoms, 72 k-points, further k-points of its own for the field's response): 5 s on one H100 GPU.", "pydefect, finite-size charge corrections, 63 runs: 1 to 3 s each on 4 vCPUs (AMD EPYC), summing to 2.3 min.", "Its runs, timed or not, include those on the perfect crystal, and any on an element, but not those behind its hull of competing phases."]}}